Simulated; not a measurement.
{"formula": "Dy3GaS6", "space_group": "Cmc2_1", "property": "band gap", "method": {"name": "HSE06, without phonons or spin–orbit coupling", "program": "our DFT code", "known_error": "In our tests on six semiconductors with 4f electrons in the core, HSE06's gap was narrower than the measured one, mostly an edge of absorption, by 0.35 eV on average and by up to 0.6."}, "notes": ["Real 4f levels can lie within the gap, and absorb light below it.", "Coordinates of k are in the reciprocal axes of the conventional cell.", "The remaining notes are on the crystal's structure and ground state.", "Dy is calculated as trivalent, with its 4f electrons held in the core, so their moment and levels are left out. Its PAW file is pslibrary's, regenerated with an added f projector that was set by agreement with VASP."], "values": {"band_gap_eV": 3.03, "gap_type": "indirect", "valence_top_at": "Γ", "conduction_bottom_at": "zone-boundary point k = (0, 1, 0)", "least_direct_gap_eV": 3.07, "least_direct_gap_at": "zone-boundary point k = (0, 1, 0)"}, "measured": ["Measured: band gap 2.8 eV (powder, optical absorption edge)."], "structure": {"cell": {"a": 10.668, "b": 13.246, "c": 6.44}, "sites": [["Dy", "4a", 0, 0.0981, 0], ["Dy", "8b", 0.1847, 0.4005, 0.0896], ["Ga", "4a", 0, 0.2992, 0.626], ["S", "4a", 0, 0.2825, 0.2764], ["S", "4a", 0, 0.4593, 0.7704], ["S", "8b", 0.1626, 0.0303, 0.2937], ["S", "8b", 0.1653, 0.2331, 0.8041]], "relaxed_in": "r²SCAN", "starting_structure": "a calculated one from the Materials Project"}, "ground_state": {"method": "r²SCAN", "program": "our DFT code", "energy_above_hull_meV_per_atom": 0, "band_gap_eV": 2.46, "magnetic_order_without_4f_moments": "none"}, "run_times": {"this_property": ["Our DFT code, HSE06 single point with band energies (20 atoms, 36 k-points, bands at 6 k-points): 7.0 min on 16 vCPUs (AMD EPYC)."]}}